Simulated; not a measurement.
{"formula": "LiMn5Br12", "space_group": "C2/m", "property": "Bader charges", "method": {"name": "r²SCAN+U+rVV10 (U = 1.7 eV on Mn), with Bader's analysis of the density", "program": "our DFT code", "known_error": "In our tests on over 100 crystals, our DFT code's and VASP's mean charges of an element differed by 0.01 e in the median, and by about 0.3 e at most, in perchlorates, where our DFT code's match a calculation with all the electrons."}, "notes": ["Sites are numbered by element in the order of the structure's list, and are given only where an element's atoms differ by 0.05 e or more.", "A Bader charge is not an oxidation state: in a salt it's usually smaller, and in an alloy it also counts how the atoms share the space.", "Our own script averages the atoms' charges, and gives any maximum of the density on a bond between two like atoms of a non-metal or metalloid to those atoms.", "Electrons between the atoms, as in an electride, count as an atom's unless the density has a maximum there.", "The remaining notes are on the crystal's structure and ground state.", "r²SCAN+U+rVV10 can choose the wrong magnetic order, or give one to a crystal that really has none."], "caution": "The crystal's structure or ground state is in some doubt; see the notes after the results.", "values": {"mean_charges_e": {"Li": 0.91, "Mn": 1.37, "Br": -0.64}, "charges_of_unlike_sites_e": {"Br1": -0.67, "Br2": -0.65, "Br3": -0.67, "Br4": -0.61}, "mean_basin_volumes_Å3": {"Li": 3.8, "Mn": 11.8, "Br": 34.2}}, "structure": {"cell": {"a": 6.582, "b": 11.571, "c": 12.607, "beta": 80.89}, "sites": [["Li", "2a", 0, 0, 0], ["Mn", "2d", 0, 0.5, 0.5], ["Mn", "4g", 0, 0.3365, 0], ["Mn", "4h", 0, 0.1665, 0.5], ["Br", "4i", 0.1287, 0, 0.6232], ["Br", "4i", 0.2985, 0, 0.1211], ["Br", "8j", 0.1287, 0.3333, 0.6226], ["Br", "8j", 0.2161, 0.1707, 0.881]], "relaxed_in": "r²SCAN+U+rVV10 (U = 1.7 eV on Mn)", "starting_structure": "a guess, made by putting other elements into another crystal's structure, and relaxing or resizing it with learned potentials"}, "ground_state": {"method": "r²SCAN+U+rVV10", "program": "our DFT code", "energy_above_hull_meV_per_atom": 16, "magnetic_order": "ferromagnetic", "kind_of_order_is_decided_in_this_method": false}, "notes_on_the_results": {"notes": ["The remaining notes are on the crystal's structure and ground state.", "The magnetic order is undecided, since the lowest states are too close to rank with confidence.", "The ground state's Fermi level lies about 0.2 eV below a gap of about 3.1 eV, with 1 hole between them for every 18 atoms.", "The crystal comes out as a metal with its U, which suits insulators: a U favours moments, and an order of charges or orbitals that would open a gap can be missed."]}, "run_times": {"this_property": ["Our DFT code, r²SCAN+U+rVV10 single point with Bader charges (18 atoms, 256 k-points, spin-polarised): 67 s on 16 vCPUs (AMD EPYC)."]}}